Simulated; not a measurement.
{"formula": "Ca2MgPd3Sb4", "space_group": "P-4m2", "property": "relaxed structure and formation energy", "method": {"name": "r²SCAN", "program": "dft", "known_error": "On compounds other than oxides and halides in our tests, it missed measured formation enthalpies by 0.06 eV per atom and volumes by 1.6% on average. Its competing phases and elements may have used any of our builds. Put on one zero, their energies agreed within 0.13 meV per atom in nine of ten, but about one magnetic run in fifty ended in another state."}, "notes": ["A learned potential took the relaxation's first steps, and DFT finished it. No distortion of lower symmetry was looked for, except any that an order of spins or orbitals brings, so the crystal may be unstable against one.", "The values with spin–orbit coupling rest on a further run, with no atom moved. All the others leave it out.", "The hull is built from a list of measured and predicted phases of these elements, in the same method. Most of those were relaxed by a learned potential and then loosely by DFT, which in a few left the potential's cell as it was.", "In our tests the cohesive energies of 22 transition metals missed by 0.4 eV per atom on average, and a compound carries its elements' errors in proportion.", "The states at the Fermi level are averaged over about 0.1 eV.", "A label such as Pd1 counts that element's sites, in the structure's order.", "Our list of phases has no other structure of this formula, so none was compared."], "values": {"formation_energy_eV_per_atom": -0.749, "energy_above_hull_meV_per_atom": 69, "cohesive_energy_eV_per_atom": 3.59, "band_gap_eV": 0.0, "states_at_fermi_level_per_eV_per_atom": 0.39, "unenhanced_sommerfeld_coefficient_mJ_per_K2_per_mol_of_atoms": 0.91, "density_g_per_cm3": 6.52, "volume_Å3_per_atom": 23.19, "magnetic_order": "none", "formation_energy_with_spin_orbit_eV_per_atom": -0.745, "band_gap_with_spin_orbit_eV": 0.0, "states_at_fermi_level_with_spin_orbit_per_eV_per_atom": 0.39, "dimensions_of_bonding": 3, "is_polar": false, "nearest_neighbours_Å": {"Pd–Sb": 2.62, "Mg–Sb": 2.8, "Ca–Sb": 3.36}, "neighbours": {"Ca": "8 Sb (4 at 3.36 and 4 at 3.71 Å), 6 Pd (4 at 3.41 and 2 at 3.70 Å) and 2 Mg at 3.70 Å", "Mg": "4 Sb at 2.80 Å, 4 Pd at 3.12 Å and 4 Ca at 3.70 Å", "Pd1": "4 Sb at 2.80 Å, 4 Mg at 3.12 Å and 4 Ca at 3.70 Å", "Pd2": "5 Sb (1 at 2.62 and 4 at 2.73 Å) and 4 Ca at 3.41 Å", "Sb1 and Sb2": "4 Pd at 2.73 Å, 4 Sb at 3.12 Å and 4 Ca at 3.71 Å [distorted cuboctahedron]", "Sb3": "3 Pd (1 at 2.62 and 2 at 2.80 Å), 2 Mg at 2.80 Å and 4 Ca at 3.36 Å"}, "lowest_mixture_of_other_formulas": [{"formula": "CaPdSb", "space_group": "Pnma", "share_of_atoms": 0.54, "formation_energy_eV_per_atom": -1.014, "structure_is_from": "the Materials Project"}, {"formula": "PdSb2", "space_group": "Pa-3", "share_of_atoms": 0.18, "formation_energy_eV_per_atom": -0.344, "structure_is_from": "the Materials Project"}, {"formula": "MgPdSb", "space_group": "F-43m", "share_of_atoms": 0.18, "formation_energy_eV_per_atom": -0.668, "structure_is_from": "the Materials Project"}, {"formula": "CaMg2Sb2", "space_group": "P-3m1", "share_of_atoms": 0.1, "formation_energy_eV_per_atom": -0.892, "structure_is_from": "the Materials Project"}], "energy_above_that_mixture_meV_per_atom": 69}, "structure": {"cell": {"a": 4.413, "c": 11.905}, "sites": [["Ca", "2g", 0, 0.5, 0.2498], ["Mg", "1a", 0, 0, 0], ["Pd", "1b", 0.5, 0.5, 0], ["Pd", "2g", 0, 0.5, 0.6345], ["Sb", "1c", 0.5, 0.5, 0.5], ["Sb", "1d", 0, 0, 0.5], ["Sb", "2g", 0, 0.5, 0.8549]], "relaxed_in": "r²SCAN", "before_relaxation": {"source": "a calculated one from the Alexandria database", "space_group": "P-4m2", "cell": {"a": 4.432, "c": 12.015}, "sites": [["Ca", "2g", 0, 0.5, 0.2497], ["Mg", "1a", 0, 0, 0], ["Pd", "1b", 0.5, 0.5, 0], ["Pd", "2g", 0, 0.5, 0.6362], ["Sb", "1c", 0.5, 0.5, 0.5], ["Sb", "1d", 0, 0, 0.5], ["Sb", "2g", 0, 0.5, 0.8551]]}}, "notes_on_the_results": {"notes": ["The formation energy is relative to fcc Ca, hcp Mg, fcc Pd (ferromagnetic in r²SCAN, unlike the real metal; the moments lower that metal by about 10 meV per Pd atom) and rhombohedral Sb.", "No lower state came from starting with parallel spins."]}, "run_times": {"relaxation_and_ground_state": ["The learned potential PET-MAD, first guess at the structure, which DFT may not use (10 atoms): 15 s on 4 vCPUs (Intel Xeon).", "r²SCAN single point, 5 runs (10 atoms): from 14 s (36 k-points, spin-polarised) to 29 s (384 k-points) on 4 vCPUs (AMD EPYC), summing to 97 s.", "r²SCAN relaxation (10 atoms, 196 k-points, 5 steps): 9 s on 16 vCPUs (AMD EPYC).", "r²SCAN single point with band energies (10 atoms, 196 k-points, bands at 121 k-points): 19 s on 16 vCPUs (AMD EPYC).", "r²SCAN single point with density of states (10 atoms, 147 k-points, 1,176-point k-mesh for the density of states): 19 s on 16 vCPUs (AMD EPYC).", "r²SCAN+SOC single point with density of states (10 atoms, 147 k-points, 1,176-point k-mesh for the density of states): 54 s on 16 vCPUs (AMD EPYC).", "Together these used 34 vCPU-minutes."]}}